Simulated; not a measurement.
{"material": "amorphous Sb₆₀Te₄₀", "family": "selector and phase-change alloys", "design": {"base": "Sb", "second": "Te", "second_percent": 40, "third": null, "third_percent": 0, "fourth": null, "fourth_percent": 0}, "nominal_atomic_percent": {"Sb": 60.0, "Te": 40.0}, "method": "One cell of this glass, which learned potentials quenched from the melt and DFT then relaxed. One cell's values scatter about the glass's. The melts were cooled under a load, which was chosen to bring six trial glasses near their measured densities. So fast a quench leaves more disorder than a real glass has, and the composition may really crystallise or unmix. VASP then calculated the cells in r²SCAN+rVV10 at one k-point, without spin. A learned potential proposes how the ions follow a strain or a field, and directions in which it slides are pinned. That can leave one cell's modulus a fifth too high. The moduli are Voigt's averages, an upper bound. Neighbours are counted within 0.4 Å of the sum of their covalent radii but not across four-membered rings, and their means are over the atoms. The mean bond length averages each kind of bond's median. The formation energy is from the elements' crystals and molecules, with no correction. The electrons' responses are plain r²SCAN's. The spectrum is of independent electrons on a finer mesh, with the empty bands raised by HSE06's shift. Tauc's line is fitted where α is 100,000 to 400,000 per cm. The index is at 1550 nm, from that spectrum alone. The index leaves out the defects' absorption, below the Tauc gap or under 0.25 eV in r²SCAN. A nearly gapless cell's index can be a fifth from the others'.", "check_against_measurements": {"summary": "Against measurements on chalcogenide films and glasses, this method's mean error, and its root-mean-square error in a change, were: density 3% low and 4% (32 cases, and 1 with no value); Young's modulus 14% low and 20% (32 cases); index 7% high and 11% (18 cases); dielectric constant κ 4% high and 24% (8 cases, and 2 with no value); Tauc gap 22% low and 29% (27 cases). Over amorphous materials of all sorts, they were 1% high and 2% for 50 bond lengths, and 1% high and 13% for 53 coordination numbers. Between like materials the Tauc gap did no better than predicting no change. There were too few cases to judge dielectric constant κ. No formation energy or thermal conductivity was compared.", "properties": {"density": {"bar": "met", "least_change_taken_as_resolved": "10%"}, "Young's modulus": {"bar": "missed, with an error in a change of 20%, against a bar of 13% and 44% for predicting no change", "least_change_taken_as_resolved": "22%"}, "refractive index": {"bar": "missed, with an error in a change of 11%, against a bar of 3.5% and 22% for predicting no change", "least_change_taken_as_resolved": "13%"}, "mean bond length": {"bar": "missed, with an error in a change of 2.7% among films, against a bar of 2% and 22% for predicting no change", "least_change_taken_as_resolved": "4%"}, "mean coordination number": {"bar": "missed, with an error in a change of 13% (15% among films), against a bar of 10% and 69% for predicting no change", "least_change_taken_as_resolved": "17%"}}, "failed": {"Tauc gap, between like materials": "an error in a change of 29%, against a bar of 9% and 24% for predicting no change"}}, "atoms_in_the_cell": {"Sb": 60, "Te": 40}, "density_g_per_cm3": 5.967, "youngs_modulus_gpa": 21.404, "mean_coordination": 2.8, "mean_bond_length_angstrom": 2.9, "formation_energy_ev_per_atom": 0.054, "bulk_modulus_gpa": 17.31, "shear_modulus_gpa": 8.271, "failures": [], "structure_from_the_learned_potential": {"cubic_cell_side_angstrom": 14.851, "positions_angstrom": {"Sb": [[0.365, 0.551, 4.022], [7.327, 11.942, 12.895], [9.286, 8.898, 3.758], [2.652, 10.097, 10.987], [14.747, 10.545, 6.674], [11.183, 10.496, 8.407], [13.626, 13.194, 14.514], [5.819, 1.188, 8.898], [6.294, 6.496, 13.241], [5.922, 13.486, 10.211], [0.833, 7.221, 0.353], [1.433, 14.552, 8.229], [7.002, 6.236, 9.312], [12.273, 0.975, 9.543], [4.283, 2.817, 10.74], [0.185, 7.037, 9.278], [4.415, 11.407, 2.658], [4.615, 0.233, 13.095], [3.54, 0.986, 0.834], [8.853, 13.956, 14.412], [10.644, 4.182, 11.648], [0.805, 4.062, 1.657], [13.108, 9.965, 2.537], [6.031, 2.456, 0.925], [9.86, 6.341, 6.969], [1.764, 2.715, 14.186], [2.2, 8.531, 4.496], [1.471, 11.331, 2.935], [12.325, 8.348, 13.189], [13.523, 12.337, 8.594], [11.777, 5.94, 3.259], [13.315, 3.296, 11.004], [7.788, 1.435, 13.082], [9.177, 12.656, 4.928], [8.69, 9.938, 14.503], [13.203, 4.925, 8.605], [3.193, 12.709, 9.903], [1.262, 5.489, 11.492], [8.729, 0.253, 10.633], [10.989, 14.527, 3.642], [8.815, 2.682, 3.341], [11.588, 10.193, 5.111], [3.884, 11.656, 6.767], [3.145, 8.28, 1.755], [2.332, 2.681, 3.671], [0.843, 4.776, 5.104], [2.083, 13.919, 12.249], [6.95, 12.448, 7.675], [7.143, 14.661, 5.577], [1.483, 12.714, 5.475], [12.956, 8.747, 10.31], [9.353, 10.571, 10.756], [3.925, 4.284, 8.19], [4.163, 5.671, 2.472], [5.176, 12.727, 14.65], [13.304, 2.38, 2.123], [11.281, 14.589, 11.97], [6.867, 7.073, 2.314], [9.869, 2.589, 9.354], [0.831, 3.655, 7.737]], "Te": [[4.224, 6.779, 9.505], [6.68, 4.328, 7.248], [4.55, 13.755, 4.164], [12.286, 7.514, 6.08], [14.595, 9.718, 14.283], [2.262, 9.487, 7.905], [11.246, 11.084, 12.967], [14.027, 1.192, 13.998], [6.798, 9.685, 9.07], [4.405, 4.643, 14.521], [3.45, 6.182, 5.479], [11.073, 8.366, 1.323], [8.984, 5.414, 4.06], [14.302, 1.376, 6.741], [9.002, 8.116, 12.281], [8.006, 11.237, 2.745], [9.532, 1.607, 5.849], [2.715, 7.408, 12.908], [12.943, 13.307, 5.268], [5.922, 8.92, 0.281], [5.523, 9.637, 11.548], [1.535, 1.494, 10.487], [9.73, 13.086, 8.128], [8.223, 5.613, 0.305], [14.488, 7.463, 3.23], [11.579, 4.408, 0.875], [0.98, 13.717, 1.471], [14.556, 11.209, 10.978], [2.847, 11.277, 13.756], [3.737, 0.931, 6.983], [7.27, 14.461, 1.823], [4.952, 9.729, 4.945], [11.463, 12.599, 1.437], [12.727, 3.627, 4.717], [5.998, 2.923, 3.756], [7.058, 4.21, 11.365], [10.629, 1.995, 13.626], [8.068, 8.463, 6.431], [10.671, 6.708, 9.746], [13.887, 5.481, 13.225]]}}, "structure_relaxed_by_dft": {"cubic_cell_side_angstrom": 15.116, "positions_angstrom": {"Sb": [[0.701, 0.406, 4.507], [7.324, 12.042, 13.095], [9.51, 9.144, 3.848], [2.61, 10.298, 11.158], [15.017, 10.37, 7.069], [11.337, 10.592, 8.643], [14.216, 13.662, 14.853], [5.805, 1.217, 9.034], [6.369, 6.802, 13.554], [6.14, 13.755, 10.299], [0.97, 7.31, 0.243], [1.49, 14.725, 8.548], [7.169, 6.337, 9.398], [12.181, 1.275, 9.381], [4.453, 2.977, 10.917], [0.192, 7.024, 9.605], [4.281, 11.498, 2.677], [4.687, 0.148, 13.421], [3.772, 1.132, 0.852], [8.952, 14.157, 14.333], [10.899, 4.397, 11.855], [0.737, 4.177, 1.635], [13.324, 9.953, 2.56], [6.333, 2.528, 0.948], [10.057, 6.549, 7.226], [1.981, 2.9, 14.495], [1.992, 8.675, 4.4], [1.302, 11.51, 3.047], [12.543, 8.436, 13.451], [13.766, 12.351, 8.843], [11.867, 5.873, 3.357], [13.446, 3.369, 10.957], [7.923, 1.446, 13.151], [9.648, 13.037, 4.826], [8.9, 10.189, 14.763], [13.491, 5.03, 8.6], [3.337, 12.925, 10.202], [1.027, 5.361, 11.824], [8.83, 0.547, 10.582], [11.295, 14.974, 3.264], [9.011, 2.761, 3.608], [11.884, 10.208, 5.193], [3.949, 12.165, 6.546], [3.22, 8.437, 1.774], [2.136, 2.878, 3.741], [0.757, 4.899, 5.275], [2.174, 14.119, 12.555], [7.291, 12.745, 7.761], [7.49, 14.865, 5.628], [1.201, 12.586, 5.693], [13.182, 8.741, 10.549], [9.479, 10.671, 10.978], [4.004, 4.494, 8.392], [4.295, 5.861, 2.58], [5.183, 12.832, 14.884], [13.566, 2.422, 2.154], [11.384, 14.96, 11.768], [7.02, 7.232, 2.363], [9.863, 3.03, 9.498], [0.873, 3.708, 7.907]], "Te": [[4.447, 7.011, 9.655], [6.628, 4.458, 7.318], [4.539, 13.872, 4.184], [12.49, 7.536, 6.12], [14.833, 9.758, 14.555], [2.428, 9.763, 8.156], [11.401, 11.176, 13.279], [14.358, 1.328, 14.297], [7.006, 9.744, 9.331], [4.514, 4.834, 14.989], [3.224, 6.475, 5.684], [11.175, 8.382, 1.417], [9.103, 5.486, 4.295], [14.641, 1.39, 7.029], [9.132, 8.29, 12.648], [8.314, 11.529, 2.854], [9.706, 1.575, 6.1], [2.694, 7.346, 13.005], [13.29, 14.008, 5.002], [6.109, 9.047, 0.308], [5.535, 9.798, 11.726], [1.547, 1.309, 10.777], [10.036, 13.175, 8.402], [8.266, 5.724, 0.337], [14.688, 7.487, 3.192], [11.656, 4.189, 1.021], [1.187, 14.022, 1.663], [14.805, 11.36, 11.243], [2.921, 11.357, 14.03], [3.707, 0.852, 7.17], [7.531, 14.795, 1.552], [4.818, 9.934, 5.004], [11.851, 13.066, 1.219], [12.918, 3.58, 4.797], [6.157, 2.811, 3.776], [7.031, 4.336, 11.529], [10.776, 1.982, 13.618], [8.418, 8.774, 6.696], [10.903, 6.919, 10.01], [14.023, 5.497, 13.655]]}}, "run_times": ["melt and quench on a learned NEP in LAMMPS, and an anneal on PET-MAD-S 1.6, 6 runs (100 atoms): 1,214 to 1,377 s each on 4 vCPUs (AMD EPYC).", "r²SCAN+rVV10 relaxation in VASP, 6 runs (100 atoms): 715 to 1,562 s each on 16 vCPUs (AMD EPYC, Intel Xeon).", "r²SCAN response to a field in VASP, with no result, 3 runs: 63 to 84 s each on 16 vCPUs (AMD EPYC, Intel Xeon).", "r²SCAN+rVV10 elastic constants in VASP, 6 runs (100 atoms): 934 to 1,806 s each on 16 vCPUs (AMD EPYC, Intel Xeon).", "HSE06 levels in VASP, 4 runs (100 atoms): 177 to 224 s each on 16 vCPUs (AMD EPYC, Intel Xeon).", "r²SCAN optical spectrum in VASP, 4 runs (100 atoms): 425 to 748 s each on 16 vCPUs (AMD EPYC, Intel Xeon).", "r²SCAN response to a field in VASP (100 atoms): 3,913 s on 16 vCPUs (Intel Xeon)."]}